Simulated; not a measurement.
{"formula": "AgSbCl6", "space_group": "C2/m", "property": "spin–orbit splittings at the band edges", "method": {"name": "r²SCAN with spin–orbit coupling", "program": "dft", "known_error": "In our tests on 11 semiconductors with no atom heavier than tellurium, r²SCAN's split-off energies were typically 5% under the measured ones (in Carrier and Wei, arXiv:cond-mat/0403409), while its gaps are usually too narrow, and its spin splittings have had only one test against measurement (Sakano et al., arXiv:1205.3005)."}, "notes": ["The bands, and so the gap, were made self-consistent with spin–orbit coupling, with no atom moved.", "The crystal has an inversion, which with time reversal keeps every level twofold, so no band's spins are split.", "Coordinates of k are in the reciprocal axes of the conventional cell.", "The remaining notes are on the crystal's structure and ground state.", "r²SCAN+rVV10 puts Cu's and Ag's filled d levels too high, so such a compound's gap is typically 1 to 2 eV too narrow, and can close."], "values": {"r²SCAN_gap_without_the_coupling_eV": 1.12, "r²SCAN_gap_with_the_coupling_eV": 1.11, "valence_top_at": "near k = (0, 0.99, 0)", "conduction_bottom_at": "near k = (0.21, 0.01, −0.16)", "valence_spin_splitting_meV": 0, "valence_spin_splitting_coefficient_α_eV_Å": 0, "conduction_spin_splitting_meV": 0, "conduction_spin_splitting_coefficient_α_eV_Å": 0}, "structure": {"cell": {"a": 6.429, "b": 10.663, "c": 6.267, "beta": 107.64}, "sites": [["Ag", "2a", 0, 0, 0], ["Sb", "2d", 0, 0.5, 0.5], ["Cl", "4i", 0.2593, 0, 0.7245], ["Cl", "8j", 0.2184, 0.3396, 0.7372]], "relaxed_in": "r²SCAN+rVV10", "starting_structure": "a calculated one from the Open Quantum Materials Database"}, "ground_state": {"method": "r²SCAN+rVV10", "program": "dft", "energy_above_hull_meV_per_atom": 17, "magnetic_order": "none"}, "notes_on_the_results": {"notes": ["Without the coupling, neither edge is a threefold level that lies clear of the other bands, so no split-off energy is given.", "The remaining notes are on the crystal's structure and ground state.", "The crystal lies 17 meV per atom above another structure of this formula, one built by analogy with a form of NaSbCl₆, in space group P4_2/m."]}, "run_times": {"this_property": ["r²SCAN single point, 2 runs (8 atoms): 8 s (45 k-points) and 18 s (192 k-points) on 4 vCPUs (Intel Xeon).", "r²SCAN single point with band energies, 3 runs (8 atoms, 45 k-points): from 5 s (bands at 11 k-points) to 19 s (bands at 85 k-points) on 4 vCPUs, summing to 32 s.", "r²SCAN+SOC single point with band energies (8 atoms, 45 k-points, with a search for the band edges over many further k-points): 24 s on 16 vCPUs (Intel Xeon).", "Together these used 10 vCPU-minutes."]}}